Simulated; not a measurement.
{"fragment": "Ni(CO)4", "formula": "NiC4O4", "covered_by": "Cl*, 9 in the cell, or 7.8 a nm²", "face": "NiSi₂(111)", "about": "Part of a network of reactions for the thermal atomic layer deposition of NiSi2 on itself. The slab was cut from the crystal at rev-vdW-DF2's lattice (a = 5.437 Å), and is 10.9 Å thick, with its lowest 50% of atoms held and Si outermost. In rev-vdW-DF2 it had the lowest surface energy of 18 endings of 9 low-index faces that aren't polar, each in its smallest cell, at chemical potentials midway between those of the film's equilibria with its two neighbouring solids. In rev-vdW-DF2's tests of this slab with Cl, CO and an adatom, a finer k-mesh than the energies' moved an energy of adsorption by up to 0.02 eV (2.5%), a wider cell (where the site was the same) by 0.009 eV (1.1%), and more held layers by 0.01 eV (1.2%), where the percentages are of those energies' mean size.", "method": "Plane-wave PAW DFT in our DFT code. rev-vdW-DF2 made the structures and vibrations, from starts that learned potentials proposed, and r²SCAN+rVV10, optB88-vdW and RPBE are single points on those structures. optB88-vdW is close kin to rev-vdW-DF2, so their agreement shows little. RPBE has no dispersion, so it binds large fragments too weakly, to the slab and to each other. A star marks what is adsorbed. Energies are electronic, with no zero-point energy unless they say so. PET-MAD ran with D3 dispersion. The slab is Ni36Si72, with its lowest 54 atoms held, in a cell of 1.15 nm² by 32.5 Å, with a dipole correction. Its k-mesh is 2×2 shifted for structures and 3×3 shifted for energies, which are extrapolated from a Gaussian smearing of 0.2 eV. Each energy had a search for lower electronic states. rev-vdW-DF2's also tested for a magnet, and the other methods have spin only where it found one. In a bond or a structure the slab's atoms are marked (s) and the layer's (l), and z is from the slab's highest atom under the layer alone. Atoms count as bonded within 1.22 times the sum of their covalent radii plus 0.1 Å, and hollows of different stacking aren't told apart. Wavenumbers are with the slab held still, so by the reduced mass the stretch of a bond to one of its atoms is too low, by up to about half where that atom is much the lighter. The layer is held still too, so the stretch of a heavy atom's bond to one of its light atoms can be several times too low. The layer's copies are spectators, and whatever the equation names is added to them. Every structure has that same count, which stay whole on the slab but are arranged anew, and its energy is taken against the layer alone, as its own search arranged it, which needn't be the lowest way. What is added can squeeze the spectators into the rest of a small cell, which can cost more than on a wide face at this coverage. Only a metal atom that is added, bare or in a complex, may bond to spectators, and not if one of its ligands is their like. Any other bond to one counts as another species, and so as another step. Whether such a layer would form, or last at a process's temperature, isn't tested here.", "the_layer_alone_in_rev-vdW-DF2": {"copies_by_their_bonds": {"Cl to 1 Si": 9}}, "known_errors": ["Against 9 binding energies of H, O and small molecules on Ru, Rh and Ir, derived from measurements, the mean absolute error was 0.33 eV (29% of the mean size) in rev-vdW-DF2, 0.49 (43%) in r²SCAN+rVV10, 0.33 (29%) in optB88-vdW and 0.29 (25%) in RPBE. In rev-vdW-DF2, all of them were too strong. RPBE's error is mostly that of NH₃ and two alkanes, which it binds too weakly or not at all. In rev-vdW-DF2, 7 differences between them of over 0.2 eV (0.61 on average) were 25% off, and 100% had the right sign. So rev-vdW-DF2 missed our pass mark (0.2 eV and 25%, with differences under 50% off and 85% right in sign). Trends between faces are barely tested. No measured case had a halogen, a precursor or a large ligand, or was on Mo or a compound.", "In all 26 whole reactions that were checked against tabulated enthalpies (of metal halides, carbonyls and RuO₄), all four methods put the way from the gaseous precursor to the film too far uphill, by a mean 1.6 to 1.9 eV a molecule (47% to 57% of the mean size). Their spread doesn't show this error, and how it's shared among the steps is unknown.", "That check is of clean faces. Among spectators only two values were checked, water's binding among O on Ru and CO's barrier to burning among O on Rh (with 0.44 of a layer, against the measured 0.5), and the mean absolute error was 0.18 eV (20% of the mean size) in rev-vdW-DF2, 0.33 (37%) in r²SCAN+rVV10, 0.18 (21%) in optB88-vdW and 0.27 (30%) in RPBE. These are too few for a pass.", "A lower arrangement may exist. A fragment that is no step's reactant has seldom had such a start.", "Of 161 random states and tops on covered faces, a search twice as long from another seed found one lower by over 0.1 eV for 29 (18%), by 1.12 eV at most, and only a higher one for 25. It found one for 1 of the 2 that had none.", "In 14 random cases with no spin in the narrower cells, VASP's r²SCAN+rVV10 gave the saddles' heights over their two ends within 0.008 eV of this program's on average (1.0% of their mean size), and 0.04 eV at worst."], "search": "The learned potential PET-MAD relaxed 56 starts, and then 40 changes to the lowest. The starts brought the free molecule down onto the layer or into a hole in it, or took its poses from the clean face, so a lower form may lie behind a barrier. Some were set aside, as one of the slab's atoms left its site (2 starts). Another learned potential relaxed the lowest again. DFT relaxed 5 of the proposed structures.", "reaction": "Ni(CO)4(g) → Ni(CO)4*", "its_energy_eV": {"covered": {"rev-vdW-DF2": -0.28, "r²SCAN+rVV10": -0.34, "optB88-vdW": -0.42, "RPBE": 0.12, "range": "0.54 eV, 186% of their mean size (0.14 eV without RPBE)", "signs": "differ, but only by RPBE's"}, "clean": {"rev-vdW-DF2": -0.37, "r²SCAN+rVV10": -0.43, "optB88-vdW": -0.5, "RPBE": 0.2}}, "rise_from_the_clean_face_eV": {"rev-vdW-DF2": 0.09, "r²SCAN+rVV10": 0.09, "optB88-vdW": 0.07, "RPBE": -0.08, "range": "0.17 eV, of values near zero (0.02 eV without RPBE)", "signs": "differ, but only by RPBE's"}, "in_rev-vdW-DF2": {"bonded": "it lies clear of the slab", "bonded_on_the_clean_face": "no bond to the slab", "bonds_to_the_slab_Å": "none, and the nearest contact is 5.19 Å", "own_bonds_Å": {"Ni1–C2": 1.81, "C2–O3": 1.15, "Ni1–C4": 1.81, "C4–O5": 1.15, "Ni1–C6": 1.81, "C6–O7": 1.15, "Ni1–C8": 1.81, "C8–O9": 1.15}, "bader_charge_e": -0.01, "bader_charges_e": {"Ni1": 0.58, "C2": 0.96, "O3": -1.11, "C4": 0.97, "O5": -1.11, "C6": 0.96, "O7": -1.11, "C8": 0.96, "O9": -1.11}, "work_function_eV": {"the_layer_alone": 5.79, "with_it": 5.79}, "wavenumbers_cm-1": "15 17 17 32 34 35 64 66 79 80 84 282 283 283 401 455 455 458 471 472 473 481 481 2027 2028 2042 2102", "to_the_nearest_spectators_Å": ["O3–Cl(l) 3.30", "O7–Cl(l) 3.30", "O9–Cl(l) 3.30"], "structure_Å": "Ni1 0.00 0.00 5.83; C2 -0.08 1.71 5.25; O3 -0.14 2.81 4.92; C4 -0.01 0.00 7.64; O5 -0.01 0.01 8.79; C6 1.53 -0.78 5.26; O7 2.51 -1.28 4.93; C8 -1.44 -0.93 5.25; O9 -2.36 -1.53 4.92; Cl(l) 0.00 4.46 2.06; Cl(l) 3.85 -2.20 2.06; Cl(l) -3.85 -2.21 2.06"}, "run_times": ["a search for a fragment's layers with the learned potential PET-MAD (126 atoms): 3,204 s on 16 vCPUs (AMD EPYC).", "anneals by molecular dynamics, and relaxations with a learned potential, and not DFT (117 atoms): 28 s on one shared H100.", "relaxations with a learned potential, and not DFT, 2 runs (117 to 126 atoms): 1 s each on one shared H100.", "rev-vdW-DF2 relaxation of a slab in our DFT code, 6 runs (117 to 126 atoms): 87 to 742 s each on 16 vCPUs (AMD EPYC, Intel Xeon).", "rev-vdW-DF2 single point on a slab in our DFT code, with a search for lower electronic states, 6 runs (117 to 126 atoms): 46 to 944 s each on 16 vCPUs (AMD EPYC, Intel Xeon).", "a search for a fragment's poses with the learned potential PET-MAD (117 atoms): 2,075 s on 16 vCPUs (Intel Xeon).", "a search for a fragment's poses among spectators with the learned potential PET-MAD (126 atoms): 1,152 s on 16 vCPUs (AMD EPYC).", "r²SCAN+rVV10 single point on a slab in our DFT code, with a search for lower electronic states, 4 runs (117 to 126 atoms): 182 to 304 s each on 16 vCPUs (AMD EPYC).", "optB88-vdW single point on a slab in our DFT code, with a search for lower electronic states, 4 runs (117 to 126 atoms): 56 to 120 s each on 16 vCPUs (AMD EPYC, Intel Xeon).", "RPBE single point on a slab in our DFT code, with a search for lower electronic states, 4 runs (117 to 126 atoms): 61 to 91 s each on 16 vCPUs (AMD EPYC, Intel Xeon).", "rev-vdW-DF2 force constants of an adsorbate by finite differences in our DFT code, 2 runs (126 atoms): 531 to 631 s each on 16 vCPUs (AMD EPYC).", "rev-vdW-DF2 relaxation with a molecule's height held in our DFT code, with the learned potential PET-MAD choosing the steps, 2 runs (126 atoms): 127 to 250 s each on 16 vCPUs (AMD EPYC)."]}